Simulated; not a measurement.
{"formula": "Ga3Al", "space_group": "Cmmm", "property": "surface energy and work function", "of": {"face": "(0 1 0)", "terminations": ["2 Ga, with GaAl at 2.00 Å beneath it as cut", "GaAl, with 2 Ga at 2.00 Å beneath it as cut"]}, "method": {"name": "r²SCAN on a slab", "program": "dft", "known_error": "In our r²SCAN tests, work functions were 0.2 eV too low on average and up to 0.7 (37 faces of 16 crystals), and five elements' mean surface energies within 21% of measurement; compounds' are untested."}, "notes": ["The surface stress is rough: in our test on one face of a metal, it went from 0.8 to 1.9 N/m with the mesh and the thickness.", "The cut breaks 23.4 Ga–Al (2.88 Å) and 23.4 Ga–Ga (2.88 Å) bonds per nm², for the two new faces together.", "The slab's two sides differ, so its energy and stress are their means, and any pair of numbers is in the order of the terminations.", "The slab is bare and stoichiometric. A learned potential (PET-OMat) chose its cut and starting positions, from which r²SCAN relaxed it, with its middle held. A reconstruction may have been missed, and no other thickness was tried."], "values": {"mean_surface_energy_J_per_m2": 0.57, "work_function_eV": [4.39, 4.32], "mean_tensile_surface_stress_averaged_over_directions_N_per_m": 2.4, "outer_atoms_move_out_from_slab_middle_A": [{"Ga": 0.05}, {"Ga": 0.16, "Al": -0.04}]}, "structure": {"cell": {"a": 5.8, "b": 8.022, "c": 2.947}, "sites": [["Ga", "2a", 0, 0, 0], ["Ga", "4f", 0.25, 0.25, 0.5], ["Al", "2b", 0.5, 0, 0]], "relaxed_in": "r²SCAN", "starting_structure": "a calculated one from the Alexandria database", "slab": {"atoms": 16, "thickness_A": 16.0, "surface_cell": {"a": 2.95, "b": 5.8, "gamma": 90.0}}}, "ground_state": {"method": "r²SCAN", "program": "dft", "energy_above_hull_meV_per_atom": 126, "magnetic_order": "none"}, "notes_on_the_results": {"notes": ["Another cut of this face gives 0.58 J/m², as the mean of its two sides.", "Another cut of this face gives 0.59 J/m²."]}, "run_times": {"this_property": ["The learned potential PET-OMat, first guess at the structure, which DFT may not use (4 atoms): 12 s on 4 vCPUs (AMD EPYC).", "The learned potential PET-OMat, screening and relaxations of candidate slabs, 3 runs (at most 112 atoms): from 29 s (1 face) to 2.8 min (12 faces) on 16 vCPUs (AMD EPYC), summing to 3.8 min.", "r²SCAN relaxation in a fixed cell, 5 runs (cell with vacuum): from 9 s (12 atoms, 104 k-points, 4 steps) to 58 s (32 atoms, 52 k-points, 6 steps) on 16 vCPUs, summing to 3.2 min.", "r²SCAN single point, 6 runs: from 17 s (8 atoms, 1,615 k-points) to 49 s (28 atoms, 100 k-points, cell with vacuum) on 16 vCPUs, summing to 3.1 min.", "r²SCAN single point, 3 runs (4 atoms): from 32 s (2,800 k-points) to 35 s (3,230 k-points) on 4 vCPUs (Intel Xeon), summing to 1.7 min.", "Together these used 2.8 vCPU-hours.", "These runs were for 5 cuts of its faces together."]}}